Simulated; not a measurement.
{"material": "amorphous Hf₅₄Zr₄₆ oxynitride with 33% N", "nominal_atomic_percent": {"Hf": 19.88, "N": 20.85, "O": 42.34, "Zr": 16.93}, "how_its_cells_were_made": "The learned potential PET-MAD-S 1.6 cooled 6 melts of about 97 atoms (starting temperature 4300 to 4500 K) at 95 to 300 K/ps, with its pressure corrected to DFT's, to 45% of their starting temperature, and then to 300 K in a few ps. VASP, in r²SCAN+rVV10 without spin, then relaxed each glass's atoms and volume at 0 K. Springs kept the hot anions from pairing. So fast a quench leaves more disorder than a real glass has, and the composition may really crystallise or unmix.", "cell": "Number 3 of 6. One cell's values scatter about the glass's.", "atoms_in_the_cell": {"Hf": 21, "N": 22, "O": 43, "Zr": 17}, "structure": {"method": "A learned potential's quench, last relaxed in r²SCAN+rVV10 by our DFT code.", "cubic_cell_side_angstrom": 10.894, "positions_angstrom": {"Hf": [[8.99, 7.18, 10.42], [7.28, 5.77, 4.6], [10.23, 7.06, 7.68], [4.97, 3.54, 5.22], [3.94, 8.15, 10.37], [6.57, 2.18, 9.77], [3.72, 0.38, 10.36], [4.95, 5.08, 9.74], [1.16, 0.4, 8.18], [7.4, 4.58, 7.78], [1.82, 1.24, 2.42], [3.12, 0.16, 5.41], [2.61, 9.1, 2.64], [4.23, 7.11, 4.67], [7.46, 4.2, 1.66], [10.17, 10.11, 2.83], [9.68, 3.97, 10.12], [0.81, 9.08, 10.73], [2.17, 3.2, 10.67], [7.14, 10.28, 0.35], [3.24, 8.72, 7.57]], "N": [[6.36, 6.08, 8.62], [3.4, 1.75, 1.04], [9.7, 2.95, 4.92], [2.59, 9.64, 9.44], [0.63, 5.29, 2.3], [2.39, 7.99, 0.82], [2.97, 4.8, 0.9], [5.6, 3.53, 8.42], [7.37, 9.7, 6.62], [4.97, 1.02, 8.91], [9.02, 5.13, 3.53], [1.9, 10.0, 6.75], [8.53, 5.96, 6.37], [8.56, 8.18, 8.58], [2.41, 1.6, 9.33], [7.6, 0.24, 9.4], [9.02, 2.93, 1.01], [3.45, 0.11, 3.25], [10.35, 7.81, 1.02], [1.35, 2.87, 3.74], [2.0, 1.69, 6.57], [1.02, 10.48, 1.37]], "O": [[0.17, 7.39, 9.52], [4.0, 6.97, 6.64], [4.5, 9.92, 6.35], [5.16, 6.72, 0.22], [3.53, 4.17, 6.39], [6.91, 3.96, 5.73], [10.63, 10.43, 9.58], [0.71, 8.54, 3.28], [10.88, 6.74, 4.94], [7.39, 1.56, 6.68], [6.19, 1.18, 0.79], [5.2, 8.74, 8.55], [6.28, 0.54, 4.22], [8.63, 5.45, 0.49], [6.11, 3.9, 0.19], [0.93, 10.79, 4.35], [6.8, 2.95, 3.21], [5.26, 5.36, 4.44], [2.72, 5.91, 4.25], [2.85, 8.72, 4.69], [0.49, 5.14, 7.13], [7.43, 8.25, 0.27], [8.91, 0.13, 4.36], [10.18, 8.85, 6.68], [1.53, 7.46, 7.08], [4.97, 9.68, 0.34], [8.17, 3.19, 9.02], [3.08, 4.21, 8.97], [8.96, 8.54, 3.62], [6.41, 7.64, 5.01], [8.96, 10.54, 1.19], [6.64, 9.51, 2.46], [4.15, 3.0, 3.49], [4.63, 1.63, 6.11], [4.34, 7.94, 2.77], [0.81, 2.57, 1.09], [10.42, 1.26, 2.62], [3.27, 6.7, 9.09], [6.84, 6.04, 2.53], [0.7, 4.67, 10.19], [10.33, 0.68, 7.07], [9.21, 5.58, 8.89], [10.61, 2.23, 9.66]], "Zr": [[1.39, 6.11, 0.53], [7.85, 1.92, 4.8], [10.2, 1.17, 0.39], [5.06, 1.38, 2.55], [10.39, 3.43, 2.77], [10.2, 6.84, 2.89], [2.54, 4.44, 2.95], [10.1, 4.95, 5.52], [3.66, 2.49, 7.88], [6.09, 7.68, 1.75], [8.93, 10.22, 7.96], [2.49, 5.62, 7.43], [0.84, 8.65, 5.42], [0.31, 1.57, 5.39], [6.75, 7.82, 7.56], [7.36, 9.61, 4.43], [5.98, 0.23, 7.23]]}}, "density": {"method": "The volume that VASP's r²SCAN+rVV10 gave after the learned potential's quench.", "known_error": "It was 4% from the measured density (root mean square) in 45 oxide glasses and dense films.", "g_per_cm3": 8.08}, "thermal_conductivity": {"method": "Calculated by the harmonic theory of Allen and Feldman, in r²SCAN+rVV10 without spin, by our plane-wave PAW DFT code. That relaxed the cell's atoms again at its volume, to 0.003 eV/Å, and found its force constants by perturbation theory, at 500 eV and Γ. They were interpolated to 4×4×4 wavevectors, with the long-ranged forces of the Born charges. A mode's diffusivity sums its couplings to the others by the heat flux, and we gave that sum's delta function a Gaussian's standard deviation of 1.1 meV, which is four spacings of the lower half of the modes. The modes have Bose–Einstein statistics, and the structure is frozen at every temperature. Anharmonicity, the long free paths of sound waves, any electrons' heat and a film's interfaces are left out.", "known_error": "It usually reads low, and it failed its check on films. For about 55 bulk oxide glasses at room temperature, it gave a median 0.8 of the measured value, and 0.65 to 1.1 for eight in ten. About a quarter of those were measured as diffusivities, which we multiplied by our own heat capacities. For 19 oxide and nitride films the median was 0.8 too, but that range was 0.5 to 1.6, and it predicted the changes between one laboratory's films no better than assuming none. In–Zn and In–Ga–Zn oxides read 0.45 to 0.75, and no oxide of Hf or Zr could be checked. Other temperatures are nearly unchecked, and the cold values can be much lower still, as Si₃N₄'s was at 100 K.", "at_300_k_w_per_m_k": 0.854, "along_x_y_and_z_at_300_k_w_per_m_k": [0.839, 0.917, 0.807], "by_temperature_w_per_m_k": {"100 K": 0.421, "150 K": 0.582, "200 K": 0.703, "250 K": 0.791, "300 K": 0.854, "400 K": 0.933, "500 K": 0.977, "600 K": 1.0}}, "dielectric_response": {"method": "Perturbation theory in r²SCAN+rVV10 by our DFT code, on a shifted 2×2×2 mesh, with the ions' part from the harmonic modes at Γ. One soft mode can dominate that part in a cell.", "known_error": "These weren't themselves checked against measurements. In 356 oxide cells both constants were a median 2% above those of a method in VASP, whose static constant erred by about 25% against measured oxides. That one was 1.6 to 1.8 times too high for five of nine films with much La or Zr, and only 0.4 to 0.6 of the four highest measured constants, those of Nb₂O₅, SrTa₂O₆, LaLuO₃ and a bismuth borate.", "electronic_dielectric_constant": 5.86, "static_dielectric_constant": 27.5, "mean_born_charges_e": {"Hf": 4.93, "N": -3.37, "O": -2.72, "Zr": 5.16}}, "notes_on_the_results": {"remarks": ["2 of the 6 melts showed Bragg peaks at first, and ended amorphous only when cooled again, faster."]}, "run_times": ["r²SCAN+rVV10 relaxation, perturbation theory with a field and Allen–Feldman sums in our DFT code (103 atoms): 825 s on 16 vCPUs (AMD EPYC)."]}